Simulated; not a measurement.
{"formula": "La3W2N6", "space_group": "I4/mmm", "property": "optical response and colour of a metal", "method": {"name": "r²SCAN", "program": "dft", "known_error": "In our tests on 21 metals, its reflectance near 633 nm missed the measured one by 4 percentage points in the median, but by 19 to 28 in copper, TiN and AuAl₂, and in an earlier test by 38 in VN."}, "notes": ["The spectrum is that of independent particles, without local fields or spin–orbit coupling. The free electrons' damping isn't calculated, but taken as 0.1 eV. The transitions between bands are smeared by 0.1 eV, and their lifetimes, which would smooth peaks and dips, are left out.", "A reflectance is a flat surface's at normal incidence, and the colour is that of its mirror reflection in daylight. They and ε are means over polarisations. The film is free-standing and has that mean ε, and the sunlight is AM1.5G. The sphere is far smaller than the wavelength, and a value for a range is a mean over photon energy. The dip is the lowest clear local minimum from 390 to 750 nm, and its place is only rough.", "r²SCAN misplaces the f levels of La, so the transitions from or to them are unreliable.", "The lowest plasmon is taken as the first energy at which ε₁ rises through zero with an ε₂ under 2, or under 5 if that zero is sharp. The strongest peak of energy loss can lie far higher."], "structure": {"cell": {"a": 4, "c": 20.049}, "sites": [["La", "2a", 0, 0, 0], ["La", "4e", 0, 0, 0.182], ["W", "4e", 0, 0, 0.4016], ["N", "4e", 0, 0, 0.3047], ["N", "8g", 0, 0.5, 0.0881]], "relaxed_in": "r²SCAN", "starting_structure": "a calculated one from the Open Quantum Materials Database"}, "values": {"unscreened_plasma_energy_of_free_electrons_eV": 3.45, "least_unscreened_plasma_energy_over_polarisations_eV": 1.18, "polarisation_of_plasmon_and_onset": "across c", "lowest_plasmon_eV": 1.73, "interband_onset_eV": null, "width_of_clear_window_above_plasmon_eV": 0.0, "reflectance_percent": {"450 nm": 29, "550 nm": 21, "633 nm": 16, "650 nm": 15}, "permittivity_at_633_nm": {"ε1": 3.8, "ε2": 2.7}, "dip_in_reflectance": {"wavelength_nm": 670, "reflectance_percent": 14}, "interband_ε2": {"0.5 eV": 37, "0.75 eV": 22, "1 eV": 13, "1.25 eV": 5.8, "1.5 eV": 4.5, "2 eV": 2.7, "3 eV": 6.0, "5 eV": 7.7}, "colour_CIELAB": {"L*": 52, "a*": -1, "b*": -13, "C*": 13}, "sunlight_absorbed_by_an_opaque_piece_percent": 58, "daylight_through_a_10_nm_film_percent": 69, "width_of_hyperbolic_range_eV": 0.0, "absorption_of_a_small_sphere_in_water_um2_per_um3": {"400 to 700 nm": 8.1, "700 to 1350 nm": 19}, "mean_interband_ε2_from_800_to_2500_nm": 15}, "ground_state": {"method": "r²SCAN", "program": "dft", "energy_above_hull_meV_per_atom": 40, "magnetic_order": "none"}, "notes_on_the_results": {"notes": ["The free electrons' plasma energy is 3.45 eV (4.1 across c and 1.2 along c). The plasmon is given for light polarised across c, where the crystal conducts best. With the transitions between bands, the lowest plasmon lies at 1.73 eV, where that polarisation's ε₁ rises through zero and ε₂, with the free electrons' part, is 2.2. With such a loss a zero counts only if its width is under a fifth of its energy, and this one's width is 0.28 eV, which depends on the assumed damping. By axis, the lowest plasmons are: 1.73 eV across c and none under 8 eV (a zero at 1.44 eV is too damped) along c.", "Up to 8 eV, the mean ε₂ of the transitions between bands has a local peak of 12 at 4.2 eV. For light polarised across c, the ε₂ of the transitions between bands is already over 1 at 0.3 eV, the lowest energy that is looked at, so no onset is given. It is over 1 at the plasmon, so no clear window, in which it would stay under 1, opens there.", "At 633 nm, depending on the polarisation, it reflects 13% across c and 22% along c, a contrast of 9 points.", "Between 0.5 and 5 eV, a small sphere of it in water absorbs with its most prominent peak at 1.60 eV, where its cross-section for each volume is 34 μm² per μm³ and ε is −2.0 + 3.2i for the polarisation that absorbs most. By 5 eV that cross-section has risen further, to 49. The sphere's plasmon needs ε₁ near −3.5 and a small ε₂.", "From 0.3 eV, the lowest energy that is looked at, to 0.91 eV, ε₁ is negative for one polarisation and positive for another, and that is the widest of several such stretches. But to count as hyperbolic it has to be larger in size than ε₂ in both, and no such range is 0.05 eV wide. Within that stretch it comes nearest at 0.56 eV, where ε is −63 + 43i across c and 20 + 31i along c."]}, "run_times": {"this_property": ["r²SCAN single point with independent-particle optics (11 atoms, 512 k-points, 144 bands, k·p interpolation between the k-points): 1.8 min on 4 vCPUs (AMD EPYC)."]}}